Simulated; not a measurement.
{"formula": "Y2Fe2Si2C", "space_group": "C2/m", "property": "phonon-limited electrical resistivity", "method": {"name": "An attempt at harmonic phonons and their coupling to each spin's electrons by linear response in PBEsol, without spin–orbit coupling", "program": "dft", "known_error": "It leaves out magnons and disorder of the spins, and in our tests it gave 0.24 to 0.79 times the measured resistivities of seven magnets that are ordered at 300 K, and Fe's current a polarisation of 21%, against 77% measured in a film (arXiv:2412.20531)."}, "notes": ["It's in PBEsol since we don't run r²SCAN's linear response on magnets.", "The remaining notes are on the crystal's structure and ground state.", "r²SCAN can give a metal moments that are too large, or that the real one lacks, and can choose the wrong order."], "caution": "The crystal's structure or ground state is in some doubt; see the notes after the results.", "structure": {"cell": {"a": 10.711, "b": 3.938, "c": 6.812, "beta": 130.12}, "sites": [["Y", "4i", 0.4413, 0, 0.707], ["Fe", "4i", 0.2007, 0, 0.0978], ["Si", "4i", 0.1595, 0, 0.7143], ["C", "2a", 0, 0, 0]], "relaxed_in": "r²SCAN", "starting_structure": "a calculated one from the Materials Project"}, "values": {"resistivity_300K_microohm_cm": null}, "ground_state": {"method": "r²SCAN", "program": "dft", "energy_above_hull_meV_per_atom": 0, "magnetic_order": "antiferromagnetic"}, "notes_on_the_results": {"notes": ["No value is given. PBEsol loses its moments, so the response would be of another state than the ground state's. Either state may be the real one.", "The remaining notes are on the crystal's structure and ground state.", "In its magnetic order, a distortion shifts atoms by up to 0.02 Å, which is averaged out in the structure that is given."]}, "run_times": {"this_property": ["PBEsol single point (14 atoms, 48 k-points, spin-polarised): 24 s on 4 vCPUs (AMD EPYC).", "PBEsol single point, 2 runs (14 atoms, 486 k-points): 19 s and 34 s (spin-polarised) on 16 vCPUs (AMD EPYC).", "PBEsol relaxation (14 atoms, 196 k-points, 6 steps): 19 s on 16 vCPUs (AMD EPYC).", "Together these used 21 vCPU-minutes."]}}